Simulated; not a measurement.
{"formula": "NdPmO2S", "space_group": "P3m1", "property": "relaxed structure and formation energy", "method": {"name": "r²SCAN", "program": "our DFT code", "known_error": "On compounds of trivalent lanthanides with 4f in the core in our tests, it missed measured volumes by 1.5% and five formation enthalpies by 0.1 eV per atom on average. Its competing phases and elements may have used any of our builds. Put on one zero, their energies agreed within 0.13 meV per atom in nine of ten, but about one magnetic run in fifty ended in another state."}, "notes": ["A learned potential took the relaxation's first steps, and DFT finished it. No distortion of lower symmetry was looked for, except any that an order of spins or orbitals brings, so the crystal may be unstable against one.", "The hull is built from a list of measured and predicted phases of these elements, in the same method. Most of those were relaxed by a learned potential and then loosely by DFT, which in a few left the potential's cell as it was.", "The density takes Pm's mass number as 145.", "A label such as O1 counts that element's sites, in the structure's order.", "Our list of phases has no other structure of this formula, so none was compared.", "Nd and Pm are calculated as trivalent, with their 4f electrons held in the core, so those moments and levels are left out. Their PAW files are pslibrary's, regenerated with an added f projector that was set by agreement with VASP.", "Holding 4f in the core leaves false steps in formation energy from one lanthanide to the next. In our tests against measurement, and relative to La₂O₃, the sesquioxides in plain r²SCAN are bound too weakly by 0.4 eV for each Pr, 0.25 for Nd and 0.1 for Sm, and too strongly by up to 0.1 for Tb to Er and 0.2 for Tm. Gd's and Lu's, with 4f in the valence, are 0.15 and 0.2 too weak on that scale. The steps are smaller in alloys. The energy above the hull mostly cancels these steps. A frozen 4f shell overstates the lanthanides' contraction. In our r²SCAN tests against measured cells, insulators' volumes were typically 2% too large with Pr or Nd and 1 to 2% too small with Dy to Tm, against 0.5% too large with Y, La or Lu.", "Promethium has no stable isotope, so this crystal is radioactive.", "The gap in r²SCAN is usually too narrow, but the 4f levels that are left out, above all Pr's and Tb's, can really lie inside a wide gap, and make the real one narrower still."], "structure": {"cell": {"a": 3.953, "c": 6.809}, "sites": [["Nd", "1a", 0, 0, 0], ["Pm", "1b", "1/3", "2/3", 0.438], ["O", "1a", 0, 0, 0.3499], ["O", "1b", "1/3", "2/3", 0.0921], ["S", "1c", "2/3", "1/3", 0.7176]], "relaxed_in": "r²SCAN", "before_relaxation": {"source": "a calculated one from the Open Quantum Materials Database", "space_group": "P3m1", "cell": {"a": 3.942, "c": 6.782}, "sites": [["Nd", "1a", 0, 0, 0], ["Pm", "1b", "1/3", "2/3", 0.4401], ["O", "1a", 0, 0, 0.352], ["O", "1b", "1/3", "2/3", 0.0928], ["S", "1c", "2/3", "1/3", 0.7191]]}}, "values": {"formation_energy_eV_per_atom": -3.395, "energy_above_hull_meV_per_atom": 1, "band_gap_eV": 3.22, "gap_is_direct": false, "least_direct_gap_eV": 3.85, "density_g_per_cm3": 6.37, "volume_Å3_per_atom": 18.43, "magnetic_order_without_4f_moments": "none", "dimensions_of_bonding": 3, "is_polar": true, "nearest_neighbours_Å": {"Pm–O": 2.36, "Nd–O": 2.37, "Pm–S": 2.97}, "neighbours": {"Nd": "4 O (3 at 2.37 and 1 at 2.38 Å) and 3 S at 2.98 Å", "Pm": "4 O at 2.36 Å and 3 S at 2.97 Å", "O1": "3 Pm at 2.36 Å and 1 Nd at 2.38 Å", "O2": "1 Pm at 2.36 Å and 3 Nd at 2.37 Å", "S": "3 Pm at 2.97 Å and 3 Nd at 2.98 Å"}, "shortest_distances_of_other_pairs_Å": {"Nd–Pm": 3.76, "Nd–Nd": 3.95, "Pm–Pm": 3.95}, "lowest_mixture_of_other_formulas": [{"formula": "Nd2O2S", "space_group": "P-3m1", "share_of_atoms": 0.5, "formation_energy_eV_per_atom": -3.376, "structure_is_from": "the Materials Project"}, {"formula": "Pm2O2S", "space_group": "P-3m1", "share_of_atoms": 0.5, "formation_energy_eV_per_atom": -3.415, "structure_is_by_analogy": true}], "energy_above_that_mixture_meV_per_atom": 1}, "notes_on_the_results": {"notes": ["Through its 4 O and 3 S, Nd shares edges with 6 Nd and 6 Pm, and corners with 3 Pm. Through its 4 O and 3 S, Pm shares edges with 6 Nd and 6 Pm, and corners with 3 Nd.", "The formation energy is relative to double hcp Nd, double hcp Pm, O₂ molecules and orthorhombic S₈.", "No moments survive from a start with parallel spins.", "The band gap is indirect, from A to K. The least direct gap lies at Γ."]}, "run_times": {"relaxation_and_ground_state": ["The learned potential PET-OMat, first guess at the structure, which DFT may not use (5 atoms): 8 s on 4 vCPUs (Intel Xeon).", "Our DFT code, r²SCAN single point, 2 runs (5 atoms): 6 s (450 k-points) and 9 s (144 k-points, spin-polarised) on 4 vCPUs.", "Our DFT code, r²SCAN relaxation (5 atoms, 144 k-points, 6 steps): 11 s on 4 vCPUs (Intel Xeon).", "Our DFT code, r²SCAN single point with band energies, 2 runs (5 atoms, 144 k-points): 11 s (bands at 77 k-points) and 11 s (bands at 11 k-points) on 4 vCPUs (Intel Xeon).", "Together these used 3.7 vCPU-minutes."]}}